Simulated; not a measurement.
{"material": "amorphous Hf₀.₆Ta₀.₄O₂.₂ on 4H-SiC", "family": "amorphous insulators on GaN and silicon carbide", "design": {"channel": "4H-SiC", "host": "Hf", "guest": "Ta", "share": 0.4, "nitrogen": 0}, "what": "one cell of amorphous Hf₀.₆Ta₀.₄O₂.₂", "formula": "Hf18Ta12O66", "method": "Quenched from the melt with the learned potential PET-MAD, which also gave the vibrations, and relaxed with its cell in r²SCAN (our DFT code). The gap with vibrations is from one snapshot, so its difference from the gap at rest is noisy. A gap is at Γ. It passes over one filled level for every 20 anions, and up to as many empty ones that are spread over fewer than ten atoms. The optical permittivity is from r²SCAN in VASP.", "check_against_measurements": {"summary": "Barriers for holes were compared with 18 photoemission values from three groups, mostly of simple oxides on GaN. A change of insulator within one group's values was 0.63 eV off, against 1.03 eV for predicting no change, but among the metal oxides alone it was hardly better than predicting no change. Barriers for electrons failed the same check (1.6 eV off, no better than no change), and oxynitrides, the interface's own dipole and the other properties are unchecked.", "properties": {"barrier for holes": {"bar": "missed, with an error in a change of 0.63 eV, where 0.5 was allowed and predicting no change gives 1.03", "least_change_taken_as_resolved": "0.65 eV"}}, "failed": {"barrier for electrons": "an error in a change of 1.63 eV, against a bar of 0.50 and 1.60 for predicting no change"}}, "known_limit": "Against 12 measured cases on GaN and SiC, ten of this method's conduction edges were within about 0.8 eV, as often high as low. MgO's was about 3 eV too low, and that of an oxide of Al and Ti 1.5 eV too high. So a change in the barrier for electrons between insulators was no better than predicting none.", "caveats": ["By our own rule, a cell is partly crystallised if its cations' strongest Bragg peak is over half a perfect crystal's. Glassy ones have 0.15 to 0.4 of it, and some lie between.", "The hybrid's gaps of these glasses can miss those of real films by about 2 eV either way. Silica's is 9.9 eV against a measured 8.9 (Afanas'ev and Stesmans, 2000), and MgO's barriers on GaN are 2.3 eV for holes and 0.1 for electrons, against a measured 1.2 and 2.8 (Supardan and colleagues, 2019)."], "quench_ps": 13.8, "partly_crystallised": false, "density_g_cm3": 7.713, "optical_permittivity_zz": 3.828, "gap_ev": {"r2scan": 4.073, "hse06": 5.112, "dielectric_dependent_pbe0": 5.98, "dielectric_dependent_pbe0_with_vibrations": 5.842}, "cations": {"Hf": {"anions_around": 6.111, "median_bond_angstrom": 2.093}, "Ta": {"anions_around": 5.583, "median_bond_angstrom": 1.954}}, "largest_force_left_ev_angstrom": 0.067, "structure_from_learned_potential": {"lattice_angstrom": [[11.167, 0.0, 0.0], [0.0, 11.167, 0.0], [0.0, 0.0, 11.167]], "sites_fractional": [["O", 0.2713, 0.1714, 0.23], ["O", 0.6905, 0.0321, 0.9186], ["Hf", 0.2231, 0.9312, 0.501], ["Hf", 0.0414, 0.6316, 0.5528], ["O", 0.5707, 0.7647, 0.2914], ["O", 0.0088, 0.6016, 0.3726], ["O", 0.1953, 0.9182, 0.6917], ["O", 0.4979, 0.1122, 0.0722], ["Ta", 0.4754, 0.7672, 0.4485], ["Hf", 0.368, 0.0173, 0.2179], ["O", 0.5501, 0.9201, 0.4819], ["Ta", 0.0418, 0.9781, 0.2346], ["O", 0.7891, 0.6299, 0.3089], ["Hf", 0.9011, 0.5857, 0.7887], ["O", 0.6757, 0.2269, 0.3967], ["O", 0.4346, 0.1221, 0.7862], ["Hf", 0.2545, 0.7873, 0.0532], ["O", 0.672, 0.4647, 0.4401], ["O", 0.7458, 0.7269, 0.1068], ["O", 0.17, 0.6771, 0.1661], ["Ta", 0.0859, 0.2535, 0.874], ["O", 0.0482, 0.417, 0.8047], ["O", 0.9531, 0.2587, 0.9975], ["Hf", 0.2627, 0.7472, 0.7079], ["Ta", 0.6308, 0.0622, 0.4594], ["O", 0.3353, 0.9096, 0.3542], ["Hf", 0.6598, 0.4203, 0.8042], ["O", 0.2209, 0.4541, 0.3094], ["O", 0.3724, 0.4018, 0.1199], ["O", 0.1466, 0.0914, 0.8844], ["O", 0.9516, 0.5701, 0.1268], ["O", 0.0812, 0.9635, 0.3911], ["Hf", 0.5472, 0.7431, 0.1001], ["Ta", 0.8292, 0.8749, 0.6191], ["Ta", 0.3085, 0.4889, 0.4657], ["O", 0.2937, 0.4917, 0.8601], ["O", 0.9598, 0.9558, 0.6779], ["Hf", 0.5503, 0.1597, 0.9074], ["O", 0.3586, 0.82, 0.5638], ["O", 0.4365, 0.3864, 0.4057], ["Ta", 0.5764, 0.3318, 0.4839], ["Ta", 0.2381, 0.321, 0.167], ["Hf", 0.3512, 0.1943, 0.6476], ["Ta", 0.0785, 0.5536, 0.2293], ["O", 0.3745, 0.6302, 0.4016], ["O", 0.7171, 0.2409, 0.8501], ["O", 0.7289, 0.0001, 0.3253], ["O", 0.6633, 0.9099, 0.1184], ["O", 0.1449, 0.765, 0.5264], ["O", 0.9071, 0.3713, 0.3433], ["O", 0.1105, 0.6153, 0.7291], ["O", 0.3124, 0.585, 0.626], ["O", 0.5071, 0.1706, 0.54], ["O", 0.2574, 0.1007, 0.5409], ["Ta", 0.8315, 0.5027, 0.4102], ["Hf", 0.7778, 0.5488, 0.0712], ["O", 0.1937, 0.2844, 0.0087], ["O", 0.5143, 0.0759, 0.3005], ["Ta", 0.2106, 0.4576, 0.7213], ["O", 0.3845, 0.6624, 0.04], ["O", 0.9916, 0.1337, 0.2212], ["O", 0.8189, 0.8201, 0.4595], ["O", 0.9489, 0.1718, 0.7965], ["O", 0.531, 0.5462, 0.8259], ["O", 0.5653, 0.6955, 0.566], ["O", 0.1828, 0.9407, 0.1436], ["O", 0.7833, 0.1625, 0.0979], ["O", 0.4067, 0.8766, 0.106], ["O", 0.0716, 0.383, 0.1697], ["O", 0.1712, 0.8097, 0.8966], ["O", 0.4148, 0.7578, 0.7867], ["O", 0.894, 0.5142, 0.5656], ["O", 0.919, 0.7225, 0.6607], ["O", 0.3409, 0.3737, 0.6066], ["O", 0.807, 0.4709, 0.9099], ["Hf", 0.0731, 0.9497, 0.8201], ["Hf", 0.5811, 0.7047, 0.7522], ["O", 0.9105, 0.9737, 0.9317], ["O", 0.5274, 0.3408, 0.9188], ["O", 0.8735, 0.7076, 0.91], ["Hf", 0.7634, 0.8493, 0.953], ["O", 0.1444, 0.4747, 0.5382], ["Hf", 0.647, 0.0729, 0.1737], ["Hf", 0.7612, 0.81, 0.2838], ["O", 0.6123, 0.3561, 0.646], ["Hf", 0.9046, 0.2909, 0.1773], ["O", 0.5881, 0.5629, 0.0693], ["O", 0.6021, 0.7728, 0.9284], ["O", 0.7666, 0.398, 0.1554], ["O", 0.723, 0.836, 0.7488], ["Hf", 0.4382, 0.4952, 0.9781], ["O", 0.2105, 0.2768, 0.7491], ["O", 0.9174, 0.8729, 0.2065], ["O", 0.7304, 0.5788, 0.7307], ["Ta", 0.8368, 0.1398, 0.9214], ["O", 0.7438, 0.0278, 0.5777]]}, "structure_after_r2scan": {"lattice_angstrom": [[11.26, 0.271, -0.042], [0.271, 11.289, -0.205], [-0.042, -0.205, 10.918]], "sites_fractional": [["O", 0.2771, 0.1766, 0.2283], ["O", 0.7012, 0.039, 0.9061], ["Hf", 0.2143, 0.9234, 0.506], ["Hf", 0.0305, 0.6285, 0.5477], ["O", 0.5668, 0.7723, 0.2888], ["O", 0.005, 0.5971, 0.3583], ["O", 0.1869, 0.9201, 0.6932], ["O", 0.5183, 0.1366, 0.071], ["Ta", 0.4683, 0.7662, 0.4468], ["Hf", 0.3586, 0.0096, 0.228], ["O", 0.5351, 0.9211, 0.4949], ["Ta", 0.0321, 0.9662, 0.2359], ["O", 0.7856, 0.626, 0.2878], ["Hf", 0.9037, 0.5917, 0.8032], ["O", 0.6628, 0.2098, 0.3708], ["O", 0.4421, 0.1324, 0.7843], ["Hf", 0.2522, 0.7898, 0.0489], ["O", 0.6747, 0.4527, 0.418], ["O", 0.736, 0.7342, 0.1007], ["O", 0.1709, 0.6814, 0.1577], ["Ta", 0.0929, 0.2487, 0.8762], ["O", 0.0479, 0.4133, 0.8073], ["O", 0.959, 0.2581, 0.9995], ["Hf", 0.2525, 0.7451, 0.7123], ["Ta", 0.6191, 0.0512, 0.4686], ["O", 0.3293, 0.8956, 0.3548], ["Hf", 0.6701, 0.4262, 0.8026], ["O", 0.2286, 0.4631, 0.3035], ["O", 0.3783, 0.4017, 0.114], ["O", 0.1619, 0.0908, 0.8932], ["O", 0.9591, 0.5719, 0.1063], ["O", 0.0716, 0.9555, 0.3961], ["Hf", 0.5424, 0.7484, 0.0961], ["Ta", 0.8231, 0.8674, 0.6228], ["Ta", 0.3092, 0.4928, 0.4688], ["O", 0.2944, 0.4877, 0.8588], ["O", 0.9512, 0.9456, 0.681], ["Hf", 0.5631, 0.1701, 0.9031], ["O", 0.3498, 0.8121, 0.5666], ["O", 0.4397, 0.3887, 0.4069], ["Ta", 0.5839, 0.3301, 0.4725], ["Ta", 0.2485, 0.3262, 0.1681], ["Hf", 0.352, 0.1926, 0.643], ["Ta", 0.0828, 0.5582, 0.2142], ["O", 0.3777, 0.6275, 0.4034], ["O", 0.731, 0.2461, 0.8471], ["O", 0.7238, 0.9915, 0.3374], ["O", 0.6719, 0.9301, 0.1201], ["O", 0.1381, 0.7558, 0.5311], ["O", 0.9236, 0.348, 0.3605], ["O", 0.1019, 0.6094, 0.731], ["O", 0.3087, 0.5817, 0.6295], ["O", 0.5099, 0.1804, 0.5389], ["O", 0.2679, 0.0872, 0.5368], ["Ta", 0.8309, 0.4898, 0.385], ["Hf", 0.7755, 0.5556, 0.0915], ["O", 0.1998, 0.2924, 0.0052], ["O", 0.5049, 0.0593, 0.3026], ["Ta", 0.2031, 0.4529, 0.7212], ["O", 0.3862, 0.6664, 0.0392], ["O", 0.9853, 0.1219, 0.2253], ["O", 0.8188, 0.8105, 0.4584], ["O", 0.9644, 0.1498, 0.8011], ["O", 0.5338, 0.5494, 0.824], ["O", 0.5645, 0.6975, 0.564], ["O", 0.1765, 0.9372, 0.1479], ["O", 0.7834, 0.1735, 0.1019], ["O", 0.4016, 0.8843, 0.0985], ["O", 0.0759, 0.3818, 0.1757], ["O", 0.1646, 0.8121, 0.8929], ["O", 0.4066, 0.7543, 0.7881], ["O", 0.8834, 0.5214, 0.5421], ["O", 0.9118, 0.7157, 0.6652], ["O", 0.3334, 0.3694, 0.6046], ["O", 0.8073, 0.4796, 0.9216], ["Hf", 0.067, 0.9633, 0.8242], ["Hf", 0.5776, 0.7055, 0.7539], ["O", 0.9156, 0.9762, 0.9484], ["O", 0.5406, 0.3494, 0.9143], ["O", 0.8788, 0.724, 0.9138], ["Hf", 0.7582, 0.8603, 0.9545], ["O", 0.1434, 0.476, 0.535], ["Hf", 0.6472, 0.0934, 0.1907], ["Hf", 0.7571, 0.8127, 0.28], ["O", 0.6289, 0.3606, 0.6357], ["Hf", 0.9175, 0.285, 0.1855], ["O", 0.5894, 0.5664, 0.0728], ["O", 0.5969, 0.7857, 0.9278], ["O", 0.7872, 0.4117, 0.1892], ["O", 0.7155, 0.8347, 0.75], ["Hf", 0.4415, 0.4972, 0.976], ["O", 0.2069, 0.2713, 0.7423], ["O", 0.9138, 0.8616, 0.2053], ["O", 0.7345, 0.5815, 0.7368], ["Ta", 0.8425, 0.1409, 0.9263], ["O", 0.7327, 0.0213, 0.5892]]}, "run_times": ["r²SCAN and HSE06 on the channel's crystal in our DFT code (8 atoms): 8 s on 16 vCPUs (Intel Xeon).", "melt, quench and vibrations of the glass with PET-MAD, 6 runs (96 atoms): 2,324 to 2,488 s each on 4 vCPUs (AMD EPYC).", "r²SCAN relaxation of the glass in our DFT code, 6 runs (96 atoms): 133 to 468 s each on 16 vCPUs (AMD EPYC, Intel Xeon).", "levels of the glass in our DFT code, once with HSE06 and twice with dielectric-dependent PBE0, 6 runs (96 atoms): 323 to 641 s each on 16 vCPUs (AMD EPYC, Intel Xeon).", "melt and quench of the insulator on the channel with PET-MAD, 10 runs (276 atoms): 741 to 1,582 s each on 16 vCPUs (AMD EPYC, Intel Xeon).", "r²SCAN relaxation of the stack in our DFT code, 10 runs (372 atoms): 220 to 579 s each on 16 vCPUs (AMD EPYC, Intel Xeon)."]}